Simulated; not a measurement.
{"material": "amorphous SiO₂/largely crystalline HfO₂ with an oxide layer of 50% Ge and 50% In", "family": "dipole layers between amorphous silica and largely crystalline hafnia", "design": {"dopant": "In", "codopant": "Ge", "share": 50}, "added_cations_1e14_per_cm2": {"Ge": 3.63, "In": 3.63}, "method": "Learned potentials made this structure. NEP89 quenched the two films, and PET-MAD relaxed them, and then, with every mass set to 25 u, melted the middle of the stack at 5000 K, held it at 3200 K for 4.5 ps, cooled it to 1400 K in 9 ps and then to 100 K, and relaxed it. r²SCAN at 500 eV (PAW, Γ point, dipole correction) then relaxed it for up to 12 steps, towards 0.12 eV/Å. Atoms tagged 0 stayed where the potentials put them, and those tagged 2 moved as one body. The undoped stacks' and crystalline oxides' values were calculated beforehand in the DFT code, with the same PAW files. A threshold shift is the vacuum step of a blank, which is the same stack with a layer of HfO₂, less this stack's.", "check_against_measurements": "This method missed its check: for six elements, differences between mean shifts were 0.32 V off, where 0.25 was allowed and predicting no change gives 0.44. That supports a large change's direction, and not its size. The other quantities are unchecked. No measured shift was compared for Ge. No measured shift was compared for In.", "limits": "There is no silicon channel, gate metal or fixed charge, and the layer was put at the interface by hand. The potentials have no explicit long-range electrostatics. PET-MAD's energies favour large dipoles more than r²SCAN's do, so it probably exaggerates differences between layers. The slab's free faces can set its gap. The melt's height is fixed by an assumed volume for each oxide, which the added thickness mostly repeats.", "note": "This is one small glass. Its step scatters from glass to glass by 0.6 to 1.2 V, depending on the layer, so only the mean of many is a prediction. A state's shares are as the DFT code divides it among the atoms, and another division would give other shares.", "zero_of_the_shifts": "The blank only adds HfO₂ to HfO₂, which should shift nothing, yet its vacuum step lies 0.26 ± 0.05 V from that of the stack with no layer, for an unknown cause. So the zero of these shifts is unsure by about that much, and those from the blank were mostly more negative than the measured ones. This layer's mean shift is negative from the blank and positive from the stack with no layer, so the calculation doesn't show which way it moves a threshold.", "threshold_shift_of_all_cells_V": {"mean": -0.031, "standard_error": 0.067, "cells": 126, "mean_from_the_stack_with_no_layer": 0.234}, "r2SCAN": {"vacuum_step_hafnia_less_silica_eV": -1.969, "slab_gap_eV": 3.451, "highest_filled_state_shares": {"O": 0.96, "Si": 0.02, "Hf": 0.0, "In": 0.01, "Ge": 0.0}, "lowest_empty_state_shares": {"O": 0.54, "Si": 0.01, "Hf": 0.08, "In": 0.3, "Ge": 0.07}, "threshold_shift_V": 0.289, "largest_force_left_eV_per_angstrom": 0.055, "dopants": {"Ge": {"effective_coordination_number": 4.19, "oxygen_bond_angstrom": 1.783, "share_of_its_oxygens_on_Si": 0.19, "share_of_its_oxygens_on_Hf": 0.5}, "In": {"effective_coordination_number": 4.71, "oxygen_bond_angstrom": 2.12, "share_of_its_oxygens_on_Si": 0.25, "share_of_its_oxygens_on_Hf": 0.62}}, "Si_O_Si_bridges": 43, "oxygens_on_one_Si": 10, "O_O_bonds": 0}, "structure_from_the_learned_potentials": {"cell_angstrom": [10.5, 10.5, 29.0], "elements": "O O Si O O Si O Si Si O O O Si O O O O O O O O O O Si O O O O O Si Si O Si Si O O O O Si O O O O Si Si O Si Si Si O O Si Si O Si O O O Si O O O Si O Si O O Si O O O Si O O Hf O O O Hf O Hf O O O O O O Hf O O Hf O O O O O Hf O Hf O Hf O Hf O Hf Hf O Hf Hf Hf O Hf O O Hf O O Hf O Hf O Hf O O O O O O O O Hf Hf O Hf O O O O Hf O Hf O O O In O O O In O O O O Ge O O O O Ge O In Ge Ge O O In", "tags": "1011100100000111101111000110011001011110001000101000001011010010000110101212212112111221121111211222112222122221212121221122122111121112222112121111111111111111111111", "positions_angstrom": [[8.686, 8.862, 11.284], [4.267, 9.809, 8.71], [3.628, 1.239, 11.665], [2.169, 2.048, 15.342], [3.788, 2.728, 12.236], [1.011, 0.326, 6.663], [6.202, 9.382, 6.79], [6.654, 0.571, 11.75], [4.406, 6.244, 7.132], [1.91, 1.123, 5.562], [3.037, 5.492, 7.523], [6.726, 3.792, 5.102], [10.164, 8.204, 6.55], [1.287, 6.583, 9.708], [1.336, 3.025, 12.986], [0.502, 0.133, 14.871], [8.661, 4.102, 10.877], [7.624, 4.59, 7.52], [2.129, 9.332, 10.316], [6.124, 8.154, 11.426], [5.078, 0.595, 11.993], [3.197, 1.175, 10.084], [8.337, 10.475, 7.781], [10.288, 6.881, 9.092], [7.386, 8.302, 8.829], [1.806, 4.044, 9.265], [6.893, 10.372, 10.319], [5.408, 3.419, 7.384], [9.9, 5.67, 8.086], [2.236, 9.28, 11.95], [5.076, 7.984, 12.712], [10.489, 1.35, 7.369], [3.357, 1.663, 6.088], [1.596, 5.161, 10.442], [8.288, 2.269, 6.449], [8.648, 5.71, 12.866], [2.786, 4.967, 11.524], [9.868, 2.665, 14.967], [7.299, 8.785, 10.438], [9.252, 4.658, 5.598], [2.946, 2.609, 7.37], [0.332, 9.541, 5.937], [3.559, 8.412, 12.288], [2.288, 4.052, 7.698], [7.985, 3.82, 6.13], [8.599, 2.178, 9.084], [7.794, 2.956, 10.251], [4.647, 9.438, 7.169], [2.821, 10.309, 9.244], [0.233, 6.815, 5.916], [1.908, 10.267, 7.888], [6.268, 4.406, 8.374], [8.918, 1.454, 7.687], [4.84, 5.424, 5.766], [2.708, 3.84, 12.697], [10.433, 8.205, 8.165], [0.823, 8.819, 12.532], [6.418, 3.653, 9.76], [7.622, 9.087, 7.444], [9.222, 6.631, 10.311], [4.16, 0.255, 6.316], [5.475, 5.844, 8.34], [9.324, 5.449, 11.44], [4.175, 7.852, 6.922], [10.364, 5.351, 6.554], [8.543, 8.26, 6.391], [1.026, 4.237, 6.697], [4.817, 9.261, 15.482], [5.506, 8.902, 14.045], [4.233, 2.712, 5.172], [7.311, 2.1, 11.568], [5.255, 3.833, 5.788], [0.361, 5.01, 11.48], [6.681, 0.775, 23.837], [4.1, 7.634, 18.326], [6.684, 4.274, 23.847], [1.43, 0.773, 23.838], [0.252, 0.731, 20.226], [2.725, 9.515, 23.469], [8.563, 0.172, 16.762], [8.936, 5.983, 19.899], [9.451, 2.522, 22.078], [7.939, 0.32, 19.592], [2.641, 4.305, 19.635], [5.4, 3.825, 20.18], [9.122, 7.774, 23.89], [6.729, 6.021, 21.886], [4.334, 4.07, 18.528], [5.512, 9.063, 19.23], [6.726, 9.524, 21.88], [1.52, 6.073, 19.716], [0.367, 2.333, 18.167], [2.793, 0.619, 20.042], [2.341, 6.63, 17.923], [6.73, 2.531, 21.884], [5.513, 0.961, 20.29], [6.958, 2.606, 19.751], [1.478, 6.019, 21.886], [2.728, 2.518, 23.471], [6.682, 7.776, 23.839], [9.492, 9.448, 12.994], [7.911, 4.38, 19.764], [7.977, 9.521, 23.464], [4.198, 9.517, 22.078], [0.064, 0.772, 22.364], [7.978, 2.52, 23.468], [5.557, 10.336, 16.55], [7.978, 6.021, 23.471], [2.726, 6.016, 23.473], [0.063, 7.771, 22.365], [3.871, 7.768, 23.896], [4.372, 0.597, 18.69], [3.876, 4.267, 23.898], [5.737, 2.232, 18.064], [5.312, 7.769, 22.368], [7.93, 7.799, 19.883], [4.2, 6.019, 22.085], [6.996, 1.329, 16.598], [1.429, 7.768, 23.841], [0.066, 4.272, 22.368], [3.209, 2.251, 18.259], [1.652, 9.432, 19.743], [9.122, 0.769, 23.889], [9.449, 9.523, 22.072], [0.251, 7.678, 20.258], [3.87, 0.763, 23.891], [1.48, 2.528, 21.884], [9.609, 5.534, 15.577], [3.091, 9.56, 18.03], [5.013, 5.936, 18.472], [1.688, 9.778, 16.175], [5.317, 4.271, 22.372], [1.316, 8.044, 15.565], [1.696, 2.382, 19.685], [0.111, 4.577, 20.338], [4.202, 2.521, 22.084], [1.476, 9.52, 21.882], [9.126, 4.27, 23.892], [5.312, 0.769, 22.366], [2.902, 7.781, 20.053], [9.598, 0.728, 18.365], [1.433, 4.271, 23.846], [6.928, 2.34, 14.989], [9.45, 6.022, 22.082], [8.346, 2.054, 13.608], [1.356, 4.438, 16.505], [3.119, 4.549, 14.13], [4.175, 4.304, 16.398], [9.835, 3.707, 16.805], [10.168, 5.911, 18.306], [7.025, 5.837, 15.335], [3.398, 9.939, 15.236], [10.005, 1.068, 12.848], [2.668, 3.687, 15.642], [8.292, 2.48, 17.914], [4.654, 7.79, 16.276], [7.542, 0.086, 13.013], [2.52, 0.337, 12.448], [8.444, 6.366, 14.514], [8.86, 8.048, 14.278], [0.714, 6.462, 16.536], [7.089, 9.314, 20.0], [0.724, 1.757, 14.125], [0.535, 9.81, 18.017], [5.058, 6.462, 13.193], [5.015, 5.882, 15.124]]}, "structure_after_r2SCAN": {"cell_angstrom": [10.5, 10.5, 29.0], "elements": "O O Si O O Si O Si Si O O O Si O O O O O O O O O O Si O O O O O Si Si O Si Si O O O O Si O O O O Si Si O Si Si Si O O Si Si O Si O O O Si O O O Si O Si O O Si O O O Si O O Hf O O O Hf O Hf O O O O O O Hf O O Hf O O O O O Hf O Hf O Hf O Hf O Hf Hf O Hf Hf Hf O Hf O O Hf O O Hf O Hf O Hf O O O O O O O O Hf Hf O Hf O O O O Hf O Hf O O O In O O O In O O O O Ge O O O O Ge O In Ge Ge O O In", "tags": "1011100100000111101111000110011001011110001000101000001011010010000110101212212112111221121111211222112222122221212121221122122111121112222112121111111111111111111111", "positions_angstrom": [[8.769, 8.82, 11.272], [4.267, 9.809, 8.71], [3.738, 1.201, 11.619], [2.421, 1.887, 14.96], [3.981, 2.717, 12.103], [1.011, 0.326, 6.663], [6.202, 9.382, 6.79], [6.747, 0.548, 11.776], [4.406, 6.244, 7.132], [1.91, 1.123, 5.562], [3.037, 5.492, 7.523], [6.726, 3.792, 5.102], [10.164, 8.204, 6.55], [1.296, 6.61, 9.677], [1.503, 2.941, 12.649], [0.661, 0.017, 14.577], [8.84, 3.971, 10.958], [7.624, 4.59, 7.52], [2.173, 9.307, 10.276], [6.2, 8.024, 11.262], [5.164, 0.527, 11.989], [3.245, 1.17, 10.058], [8.337, 10.475, 7.781], [10.288, 6.881, 9.092], [7.386, 8.302, 8.829], [1.744, 4.045, 9.243], [6.985, 10.343, 10.354], [5.408, 3.419, 7.384], [9.9, 5.67, 8.086], [2.338, 9.217, 11.892], [5.19, 7.865, 12.541], [10.489, 1.35, 7.369], [3.357, 1.663, 6.088], [1.617, 5.192, 10.399], [8.288, 2.269, 6.449], [8.578, 5.706, 12.773], [2.907, 4.979, 11.342], [10.16, 2.601, 14.698], [7.388, 8.758, 10.417], [9.252, 4.658, 5.598], [2.946, 2.609, 7.37], [0.332, 9.541, 5.937], [3.667, 8.34, 12.19], [2.288, 4.052, 7.698], [7.985, 3.82, 6.13], [8.599, 2.178, 9.084], [7.839, 2.974, 10.246], [4.647, 9.438, 7.169], [2.832, 10.314, 9.226], [0.233, 6.815, 5.916], [1.908, 10.267, 7.888], [6.268, 4.406, 8.374], [8.918, 1.454, 7.687], [4.84, 5.424, 5.766], [2.852, 3.818, 12.471], [10.433, 8.205, 8.165], [0.929, 8.734, 12.455], [6.5, 3.752, 9.796], [7.622, 9.087, 7.444], [9.2, 6.571, 10.273], [4.16, 0.255, 6.316], [5.475, 5.844, 8.34], [9.374, 5.428, 11.421], [4.175, 7.852, 6.922], [10.364, 5.351, 6.554], [8.543, 8.26, 6.391], [1.026, 4.237, 6.697], [5.054, 9.189, 15.194], [5.762, 8.809, 13.786], [4.233, 2.712, 5.172], [7.316, 2.1, 11.524], [5.255, 3.833, 5.788], [0.444, 5.123, 11.53], [6.972, 0.577, 23.389], [4.362, 7.47, 17.966], [6.976, 4.076, 23.399], [1.721, 0.575, 23.389], [0.528, 0.524, 19.785], [3.017, 9.317, 23.02], [8.784, 0.065, 16.3], [9.212, 5.835, 19.459], [9.743, 2.324, 21.63], [8.228, 0.11, 19.155], [2.935, 4.117, 19.231], [5.705, 3.68, 19.773], [9.414, 7.576, 23.441], [7.021, 5.823, 21.437], [4.621, 3.887, 18.135], [5.766, 8.851, 18.848], [7.017, 9.326, 21.432], [1.794, 5.861, 19.273], [0.627, 2.122, 17.748], [3.067, 0.441, 19.615], [2.598, 6.487, 17.507], [7.022, 2.333, 21.435], [5.811, 0.763, 19.838], [7.251, 2.452, 19.334], [1.769, 5.821, 21.437], [3.019, 2.32, 23.023], [6.973, 7.578, 23.39], [9.639, 9.447, 12.946], [8.218, 4.208, 19.363], [8.269, 9.323, 23.016], [4.489, 9.319, 21.63], [0.355, 0.574, 21.916], [8.27, 2.322, 23.02], [5.781, 10.269, 16.254], [8.27, 5.823, 23.022], [3.018, 5.818, 23.025], [0.354, 7.573, 21.916], [4.163, 7.57, 23.447], [4.645, 0.439, 18.253], [4.167, 4.069, 23.449], [5.998, 2.118, 17.672], [5.604, 7.571, 21.919], [8.194, 7.624, 19.441], [4.492, 5.821, 21.636], [7.249, 1.274, 16.189], [1.721, 7.57, 23.392], [0.358, 4.074, 21.92], [3.469, 2.079, 17.83], [1.917, 9.259, 19.306], [9.414, 0.571, 23.44], [9.741, 9.325, 21.624], [0.499, 7.453, 19.814], [4.162, 0.565, 23.443], [1.772, 2.33, 21.436], [9.859, 5.404, 15.229], [3.331, 9.389, 17.635], [5.266, 5.756, 17.992], [1.934, 9.631, 15.798], [5.608, 4.073, 21.923], [1.665, 7.895, 15.163], [1.96, 2.198, 19.247], [0.41, 4.364, 19.889], [4.494, 2.323, 21.636], [1.768, 9.322, 21.433], [9.417, 4.072, 23.443], [5.603, 0.571, 21.917], [3.153, 7.593, 19.658], [9.848, 0.529, 17.905], [1.725, 4.073, 23.398], [7.206, 2.481, 14.724], [9.742, 5.824, 21.633], [8.62, 2.206, 13.315], [1.636, 4.264, 16.259], [3.182, 4.532, 13.906], [4.461, 4.052, 16.022], [10.086, 3.632, 16.546], [10.424, 5.691, 17.862], [7.23, 5.898, 15.346], [3.654, 9.885, 14.909], [10.175, 1.033, 12.568], [2.898, 3.51, 15.337], [8.553, 2.311, 17.556], [4.877, 7.726, 15.967], [7.7, 0.141, 13.019], [2.622, 0.288, 12.4], [8.601, 6.358, 14.419], [9.064, 8.025, 14.238], [1.029, 6.289, 16.079], [7.356, 9.133, 19.568], [0.945, 1.646, 13.798], [0.764, 9.59, 17.594], [5.186, 6.346, 13.032], [5.259, 5.761, 14.947]]}, "run_times": ["melt and quench of 2 cells with the learned potential PET-MAD, 64 runs (166 atoms): 2,093 to 8,731 s each on 4 vCPUs (AMD EPYC, Intel Xeon).", "r²SCAN relaxation, 128 runs (166 atoms): 123 to 1,197 s each on 16 vCPUs (AMD EPYC, Intel Xeon).", "HSE06 single point, 4 runs (166 atoms): 577 to 977 s each on 16 vCPUs (AMD EPYC, Intel Xeon)."]}